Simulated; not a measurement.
{"material": "amorphous Y₀.₆Ga₀.₄O₁.₅ on Ge", "family": "amorphous insulators on silicon, germanium and other cubic channels", "design": {"channel": "Ge", "host": "Y", "guest": "Ga", "share": 0.4, "nitrogen": 0}, "what": "one periodic stack of amorphous Y₀.₆Ga₀.₄O₁.₅ and Ge(001), with two interfaces", "formula": "Ga21Y31Ge88O94", "method": "A stack is periodic, with two abrupt interfaces on Ge(001), and has no native oxide, interlayer, hydrogen or fixed charge. The insulator has just enough extra anions to take the electrons of the faces' cut bonds. The insulator was melted and quenched between the faces by the learned potential PET-MAD, with every mass set to 25 u, under restraints that keep the channel whole, its back bonds free of anions, the anions apart and the film unpolarised. Then r²SCAN relaxed it for up to about eight steps at one k-point, with the channel's inner planes held, and lined up the two sides by the potentials at their atoms. The insulator's edges are medians over 6 cells of the glass alone, which PET-MAD quenched and r²SCAN relaxed. They are from PBE0 with 1/ε∞ of exact exchange, in one snapshot of PET-MAD's zero-point and 300 K vibrations. The channel's edges are HSE06's at r²SCAN's lattice, with the valence edge raised as spin–orbit coupling raises r²SCAN's. The code is our DFT code, but for the channel's lattice and spin–orbit shift and the glass's ε∞, which are VASP's.", "check_against_measurements": {"summary": "This method failed its check, against internal photoemission from one group on 12 channels and photoemission from seven groups on silicon. Between channels, a change in the insulator's conduction edge over the channel's valence edge was 0.68 eV off (root mean square), where 0.5 was allowed and predicting no change gives 0.70. A change of insulator was 0.69 eV off for electrons, against 0.64, and 0.87 for holes, against 0.92. Without silica, both were about twice as far off as predicting no change. Against internal photoemission, the conduction edges of insulators other than silica lay 0.5 eV too low on silicon, on average, and 0.5 eV too high on germanium. Barriers for holes were 0.7 eV too high on average, and Al₂O₃'s and HfO₂'s on silicon 0.9 to 2.3 eV too high. Nine of the alloy channels weren't compared, SiGe among them. The channel's gap, which the barrier for electrons subtracts, is unchecked, as are the density, the permittivity and the bonds.", "properties": {}}, "caveats": ["The potential feels no long-range field, and it sets where the ions near the interface end up, and so the interface's dipole. Melting eight pairs again in r²SCAN moved their mean barriers by up to 0.7 eV, and the standard errors leave that out.", "A stack has a gap if r²SCAN gives it over 0.3 eV at its one k-point. The others are averaged in, and the mean is unsound if they are the majority.", "By our own rule, a cell is partly crystallised if its cations' strongest Bragg peak is over half a perfect crystal's. Glassy ones have 0.15 to 0.4 of it, and some lie between.", "The hybrid's gaps of these glasses can miss those of real films by about 2 eV either way. Silica's is 9.9 eV against a measured 8.9 (Afanas'ev and Stesmans, 2000)."], "this_stack": {"electron_barrier_ev": 2.08, "hole_barrier_ev": 2.783, "r2scan_gap_at_one_k_point_ev": 0.984}, "mean_of_all_stacks": {"electron_barrier_ev": 1.95, "hole_barrier_ev": 2.913, "percent_with_a_gap": 100.0}, "partly_crystallised": false, "strongest_bragg_peak_of_the_cations": 0.276, "mean_atom_of_the_channel_faces": {"bonds_to_insulator_anions": 2.0, "bonds_to_insulator_cations": 0.0, "bonds_along_the_face": 0.0, "share_with_under_four_bonds": 0.0}, "largest_force_left_ev_angstrom": 0.033, "quench_ps": 13.8, "structure_from_learned_potential": {"lattice_angstrom": [[11.361, 0.0, 0.0], [0.0, 11.361, 0.0], [0.0, 0.0, 32.693]], "sites_fractional": [["Ge", 0.9847, 0.9946, 0.4316], ["Ge", 0.2682, 0.2774, 0.4361], ["Ge", 0.0186, 0.5192, 0.4348], ["Ge", 0.2253, 0.7412, 0.4356], ["Ge", 0.5094, 0.0242, 0.4406], ["Ge", 0.7263, 0.2382, 0.4388], ["Ge", 0.4875, 0.4991, 0.4275], ["Ge", 0.7761, 0.7758, 0.4351], ["Ge", 0.1253, 0.379, 0.3916], ["Ge", 0.3763, 0.1313, 0.3936], ["Ge", 0.123, 0.881, 0.3904], ["Ge", 0.3692, 0.6383, 0.3899], ["Ge", 0.6275, 0.3756, 0.391], ["Ge", 0.8669, 0.1322, 0.3923], ["Ge", 0.6221, 0.8811, 0.3957], ["Ge", 0.8779, 0.629, 0.392], ["Ge", 0.9988, 0.2522, 0.3494], ["Ge", 0.2539, 0.0034, 0.3492], ["Ge", 0.0013, 0.7518, 0.3474], ["Ge", 0.2505, 0.5025, 0.3476], ["Ge", 0.5013, 0.2511, 0.3479], ["Ge", 0.7472, 0.0018, 0.349], ["Ge", 0.5024, 0.7572, 0.3491], ["Ge", 0.7536, 0.502, 0.3489], ["Ge", 0.125, 0.125, 0.3041], ["Ge", 0.375, 0.375, 0.3041], ["Ge", 0.125, 0.625, 0.3041], ["Ge", 0.375, 0.875, 0.3041], ["Ge", 0.625, 0.125, 0.3041], ["Ge", 0.875, 0.375, 0.3041], ["Ge", 0.625, 0.625, 0.3041], ["Ge", 0.875, 0.875, 0.3041], ["Ge", 0.0, 0.0, 0.2606], ["Ge", 0.25, 0.25, 0.2606], ["Ge", 0.0, 0.5, 0.2606], ["Ge", 0.25, 0.75, 0.2606], ["Ge", 0.5, 0.0, 0.2606], ["Ge", 0.75, 0.25, 0.2606], ["Ge", 0.5, 0.5, 0.2606], ["Ge", 0.75, 0.75, 0.2606], ["Ge", 0.125, 0.375, 0.2172], ["Ge", 0.375, 0.125, 0.2172], ["Ge", 0.125, 0.875, 0.2172], ["Ge", 0.375, 0.625, 0.2172], ["Ge", 0.625, 0.375, 0.2172], ["Ge", 0.875, 0.125, 0.2172], ["Ge", 0.625, 0.875, 0.2172], ["Ge", 0.875, 0.625, 0.2172], ["Ge", 0.0, 0.25, 0.1737], ["Ge", 0.25, 0.0, 0.1737], ["Ge", 0.0, 0.75, 0.1737], ["Ge", 0.25, 0.5, 0.1737], ["Ge", 0.5, 0.25, 0.1737], ["Ge", 0.75, 0.0, 0.1737], ["Ge", 0.5, 0.75, 0.1737], ["Ge", 0.75, 0.5, 0.1737], ["Ge", 0.125, 0.125, 0.1303], ["Ge", 0.375, 0.375, 0.1303], ["Ge", 0.125, 0.625, 0.1303], ["Ge", 0.375, 0.875, 0.1303], ["Ge", 0.625, 0.125, 0.1303], ["Ge", 0.875, 0.375, 0.1303], ["Ge", 0.625, 0.625, 0.1303], ["Ge", 0.875, 0.875, 0.1303], ["Ge", 0.9978, 0.0005, 0.0842], ["Ge", 0.2529, 0.2448, 0.0862], ["Ge", 0.0039, 0.4953, 0.0896], ["Ge", 0.2557, 0.7414, 0.0838], ["Ge", 0.5048, 0.9939, 0.0883], ["Ge", 0.7493, 0.2494, 0.0857], ["Ge", 0.5041, 0.4939, 0.0827], ["Ge", 0.7513, 0.7478, 0.0858], ["Ge", 0.1195, 0.3676, 0.0458], ["Ge", 0.3825, 0.1156, 0.0453], ["Ge", 0.1229, 0.8685, 0.0427], ["Ge", 0.3754, 0.6051, 0.0352], ["Ge", 0.6307, 0.3677, 0.0379], ["Ge", 0.866, 0.124, 0.0405], ["Ge", 0.6246, 0.8724, 0.0424], ["Ge", 0.8758, 0.6107, 0.0469], ["Ge", 0.9793, 0.2676, 0.9998], ["Ge", 0.2766, 0.9682, 0.0032], ["Ge", 0.0174, 0.7136, 0.0045], ["Ge", 0.2136, 0.4933, 0.9943], ["Ge", 0.5134, 0.2212, 0.9982], ["Ge", 0.7241, 0.0162, 0.9961], ["Ge", 0.4875, 0.7618, 0.9972], ["Ge", 0.781, 0.4794, 0.9966], ["O", 0.0723, 0.103, 0.7695], ["Ga", 0.4544, 0.7815, 0.6768], ["Y", 0.7888, 0.4308, 0.7955], ["Y", 0.6116, 0.6313, 0.5289], ["O", 0.5337, 0.096, 0.8123], ["O", 0.4237, 0.6453, 0.8796], ["O", 0.2189, 0.7211, 0.8144], ["Y", 0.323, 0.1448, 0.539], ["Ga", 0.535, 0.5093, 0.6694], ["O", 0.4326, 0.3528, 0.8373], ["O", 0.4605, 0.7525, 0.5395], ["O", 0.4113, 0.1981, 0.7529], ["O", 0.7255, 0.4761, 0.5562], ["O", 0.275, 0.0333, 0.8136], ["Ga", 0.4965, 0.2503, 0.7992], ["Y", 0.0427, 0.4021, 0.898], ["Ga", 0.6341, 0.1313, 0.6469], ["O", 0.9475, 0.7492, 0.9579], ["O", 0.192, 0.2695, 0.8796], ["Ga", 0.3728, 0.8671, 0.5176], ["Y", 0.0497, 0.3184, 0.7532], ["O", 0.3169, 0.1234, 0.6161], ["Y", 0.5591, 0.7271, 0.7641], ["O", 0.0323, 0.1391, 0.638], ["O", 0.2352, 0.5304, 0.5497], ["O", 0.3577, 0.8429, 0.9877], ["Y", 0.2411, 0.2171, 0.9405], ["O", 0.8872, 0.8796, 0.4477], ["Y", 0.9066, 0.0217, 0.8989], ["Y", 0.8713, 0.0552, 0.7721], ["O", 0.5865, 0.8451, 0.7029], ["Y", 0.2466, 0.5803, 0.7078], ["Y", 0.1182, 0.468, 0.6015], ["Ga", 0.6585, 0.0147, 0.8378], ["O", 0.9342, 0.0195, 0.8335], ["Y", 0.1028, 0.6884, 0.5289], ["Ga", 0.7592, 0.5451, 0.7035], ["O", 0.7337, 0.5731, 0.9586], ["O", 0.2019, 0.2752, 0.7979], ["O", 0.121, 0.6316, 0.4552], ["O", 0.6981, 0.6121, 0.8027], ["O", 0.395, 0.8435, 0.63], ["O", 0.5004, 0.112, 0.676], ["O", 0.4588, 0.2839, 0.5416], ["Ga", 0.2705, 0.6674, 0.8641], ["O", 0.1876, 0.7526, 0.5827], ["O", 0.1181, 0.6127, 0.9823], ["Y", 0.5686, 0.5315, 0.8501], ["O", 0.9652, 0.4563, 0.4784], ["O", 0.7225, 0.9119, 0.7986], ["O", 0.2576, 0.7917, 0.4857], ["Y", 0.2606, 0.8472, 0.7643], ["O", 0.1378, 0.1627, 0.5578], ["Y", 0.1011, 0.1221, 0.8375], ["Ga", 0.9624, 0.7599, 0.7354], ["O", 0.1607, 0.944, 0.6459], ["Ga", 0.494, 0.4689, 0.7554], ["O", 0.7403, 0.7296, 0.567], ["Y", 0.7822, 0.8635, 0.6742], ["Y", 0.0772, 0.5798, 0.8073], ["O", 0.2686, 0.0057, 0.7276], ["O", 0.7129, 0.3876, 0.856], ["Ga", 0.2726, 0.3596, 0.8405], ["O", 0.9804, 0.8379, 0.5346], ["O", 0.6553, 0.7056, 0.878], ["O", 0.1916, 0.2272, 0.7125], ["Ga", 0.7727, 0.2475, 0.7174], ["O", 0.0555, 0.2037, 0.9594], ["O", 0.4798, 0.5249, 0.5634], ["O", 0.9838, 0.582, 0.8778], ["O", 0.9462, 0.2377, 0.8802], ["O", 0.1027, 0.0076, 0.8923], ["O", 0.8952, 0.3845, 0.974], ["Y", 0.5248, 0.0354, 0.7375], ["O", 0.1796, 0.5931, 0.6462], ["O", 0.1241, 0.499, 0.7476], ["O", 0.1171, 0.7508, 0.7166], ["O", 0.982, 0.5702, 0.5597], ["O", 0.7845, 0.9488, 0.9526], ["O", 0.0419, 0.0603, 0.4749], ["Ga", 0.1641, 0.1894, 0.6127], ["O", 0.5517, 0.9226, 0.8648], ["O", 0.6433, 0.1845, 0.5918], ["O", 0.22, 0.332, 0.63], ["O", 0.3731, 0.7324, 0.7238], ["Ga", 0.4142, 0.966, 0.8334], ["O", 0.9754, 0.4194, 0.8092], ["O", 0.8196, 0.4116, 0.7277], ["O", 0.6218, 0.1257, 0.4589], ["Y", 0.3584, 0.664, 0.5909], ["O", 0.2551, 0.0169, 0.9521], ["Y", 0.5767, 0.3701, 0.5869], ["O", 0.792, 0.98, 0.5275], ["O", 0.7416, 0.7357, 0.486], ["Ga", 0.801, 0.2471, 0.8546], ["O", 0.1694, 0.7506, 0.9039], ["Y", 0.8674, 0.2176, 0.6242], ["Y", 0.7504, 0.7512, 0.9358], ["Ga", 0.2194, 0.9103, 0.9082], ["Ga", 0.295, 0.9604, 0.6149], ["O", 0.8226, 0.2333, 0.7974], ["Ga", 0.5034, 0.7855, 0.8925], ["Y", 0.0845, 0.0611, 0.698], ["O", 0.7366, 0.1069, 0.8738], ["O", 0.3693, 0.4014, 0.4429], ["Y", 0.0929, 0.7697, 0.6411], ["O", 0.5976, 0.5619, 0.721], ["O", 0.822, 0.6896, 0.7155], ["O", 0.8738, 0.1957, 0.5549], ["O", 0.924, 0.9165, 0.7189], ["O", 0.4395, 0.9973, 0.4891], ["O", 0.519, 0.5387, 0.4781], ["O", 0.7628, 0.284, 0.4881], ["Ga", 0.254, 0.1414, 0.7624], ["O", 0.9265, 0.1924, 0.7156], ["O", 0.45, 0.8807, 0.7843], ["Y", 0.8315, 0.5959, 0.6028], ["O", 0.2571, 0.2616, 0.4889], ["Y", 0.3617, 0.2594, 0.6777], ["O", 0.7177, 0.2668, 0.665], ["O", 0.3498, 0.8729, 0.8781], ["O", 0.4907, 0.3743, 0.6444], ["O", 0.2079, 0.5047, 0.8557], ["O", 0.6161, 0.1171, 0.9771], ["O", 0.9034, 0.7522, 0.6377], ["Y", 0.8862, 0.3904, 0.5339], ["Y", 0.6993, 0.1364, 0.5308], ["O", 0.4166, 0.264, 0.9604], ["O", 0.698, 0.112, 0.7367], ["O", 0.303, 0.9596, 0.5564], ["O", 0.3914, 0.4443, 0.7133], ["O", 0.5536, 0.7792, 0.9479], ["O", 0.597, 0.3582, 0.7748], ["O", 0.699, 0.5351, 0.6504], ["Y", 0.9923, 0.0404, 0.5369], ["Ga", 0.0104, 0.7171, 0.906], ["Y", 0.3708, 0.4359, 0.5151], ["O", 0.9342, 0.3926, 0.606], ["Y", 0.8031, 0.7592, 0.83], ["O", 0.1934, 0.4132, 0.9485], ["O", 0.8873, 0.8177, 0.8873], ["O", 0.4508, 0.6339, 0.6511], ["Ga", 0.8197, 0.8223, 0.5305], ["O", 0.4629, 0.5813, 0.7937], ["O", 0.9529, 0.7215, 0.7896], ["O", 0.7602, 0.0284, 0.6438]]}, "structure_after_r2scan": {"lattice_angstrom": [[11.361, 0.0, 0.0], [0.0, 11.361, 0.0], [0.0, 0.0, 32.693]], "sites_fractional": [["Ge", 0.986, 0.9937, 0.4306], ["Ge", 0.2709, 0.2798, 0.4347], ["Ge", 0.0199, 0.5221, 0.4338], ["Ge", 0.228, 0.7413, 0.4344], ["Ge", 0.5124, 0.0268, 0.4392], ["Ge", 0.7277, 0.2387, 0.4374], ["Ge", 0.4883, 0.4989, 0.4267], ["Ge", 0.7777, 0.7779, 0.4338], ["Ge", 0.1248, 0.3793, 0.3917], ["Ge", 0.377, 0.1321, 0.3933], ["Ge", 0.1245, 0.881, 0.3901], ["Ge", 0.3717, 0.638, 0.3894], ["Ge", 0.6273, 0.3761, 0.3906], ["Ge", 0.8685, 0.1319, 0.392], ["Ge", 0.623, 0.8817, 0.3955], ["Ge", 0.8776, 0.6297, 0.3917], ["Ge", 0.9991, 0.2524, 0.3485], ["Ge", 0.2545, 0.0034, 0.3483], ["Ge", 0.0017, 0.7518, 0.347], ["Ge", 0.2507, 0.5018, 0.3473], ["Ge", 0.5013, 0.2511, 0.3472], ["Ge", 0.7478, 0.0025, 0.3484], ["Ge", 0.5033, 0.7578, 0.3481], ["Ge", 0.7539, 0.5023, 0.3481], ["Ge", 0.125, 0.125, 0.3041], ["Ge", 0.375, 0.375, 0.3041], ["Ge", 0.125, 0.625, 0.3041], ["Ge", 0.375, 0.875, 0.3041], ["Ge", 0.625, 0.125, 0.3041], ["Ge", 0.875, 0.375, 0.3041], ["Ge", 0.625, 0.625, 0.3041], ["Ge", 0.875, 0.875, 0.3041], ["Ge", 0.0, 0.0, 0.2606], ["Ge", 0.25, 0.25, 0.2606], ["Ge", 0.0, 0.5, 0.2606], ["Ge", 0.25, 0.75, 0.2606], ["Ge", 0.5, 0.0, 0.2606], ["Ge", 0.75, 0.25, 0.2606], ["Ge", 0.5, 0.5, 0.2606], ["Ge", 0.75, 0.75, 0.2606], ["Ge", 0.125, 0.375, 0.2172], ["Ge", 0.375, 0.125, 0.2172], ["Ge", 0.125, 0.875, 0.2172], ["Ge", 0.375, 0.625, 0.2172], ["Ge", 0.625, 0.375, 0.2172], ["Ge", 0.875, 0.125, 0.2172], ["Ge", 0.625, 0.875, 0.2172], ["Ge", 0.875, 0.625, 0.2172], ["Ge", 0.0, 0.25, 0.1737], ["Ge", 0.25, 0.0, 0.1737], ["Ge", 0.0, 0.75, 0.1737], ["Ge", 0.25, 0.5, 0.1737], ["Ge", 0.5, 0.25, 0.1737], ["Ge", 0.75, 0.0, 0.1737], ["Ge", 0.5, 0.75, 0.1737], ["Ge", 0.75, 0.5, 0.1737], ["Ge", 0.125, 0.125, 0.1303], ["Ge", 0.375, 0.375, 0.1303], ["Ge", 0.125, 0.625, 0.1303], ["Ge", 0.375, 0.875, 0.1303], ["Ge", 0.625, 0.125, 0.1303], ["Ge", 0.875, 0.375, 0.1303], ["Ge", 0.625, 0.625, 0.1303], ["Ge", 0.875, 0.875, 0.1303], ["Ge", 0.9973, 0.0008, 0.0852], ["Ge", 0.252, 0.246, 0.0868], ["Ge", 0.0044, 0.4959, 0.09], ["Ge", 0.2553, 0.7423, 0.0835], ["Ge", 0.5046, 0.994, 0.0885], ["Ge", 0.747, 0.2509, 0.0861], ["Ge", 0.5018, 0.4961, 0.0833], ["Ge", 0.7516, 0.7485, 0.0865], ["Ge", 0.1195, 0.3685, 0.0458], ["Ge", 0.3812, 0.1172, 0.0461], ["Ge", 0.1221, 0.8718, 0.0427], ["Ge", 0.3746, 0.6062, 0.0344], ["Ge", 0.6266, 0.37, 0.0385], ["Ge", 0.8662, 0.1253, 0.042], ["Ge", 0.6272, 0.8741, 0.0424], ["Ge", 0.8775, 0.6135, 0.0477], ["Ge", 0.9772, 0.2681, 0.0014], ["Ge", 0.2767, 0.9713, 0.0039], ["Ge", 0.0192, 0.7155, 0.0051], ["Ge", 0.2112, 0.4932, 0.9939], ["Ge", 0.509, 0.2221, 0.999], ["Ge", 0.7243, 0.021, 0.9971], ["Ge", 0.4879, 0.7654, 0.998], ["Ge", 0.7791, 0.4829, 0.9994], ["O", 0.0819, 0.1007, 0.7684], ["Ga", 0.4641, 0.7804, 0.6758], ["Y", 0.8013, 0.4387, 0.7951], ["Y", 0.6154, 0.6312, 0.5276], ["O", 0.5416, 0.0985, 0.8119], ["O", 0.4299, 0.6494, 0.8788], ["O", 0.2282, 0.7277, 0.8132], ["Y", 0.3286, 0.1433, 0.5363], ["Ga", 0.5437, 0.5092, 0.669], ["O", 0.4412, 0.3569, 0.8355], ["O", 0.4647, 0.7516, 0.5383], ["O", 0.4215, 0.2004, 0.752], ["O", 0.7302, 0.4765, 0.5552], ["O", 0.284, 0.0369, 0.8126], ["Ga", 0.5071, 0.2534, 0.7979], ["Y", 0.0438, 0.4126, 0.884], ["Ga", 0.6427, 0.1341, 0.6461], ["O", 0.9506, 0.7485, 0.9578], ["O", 0.1973, 0.2747, 0.8772], ["Ga", 0.3779, 0.8663, 0.516], ["Y", 0.0577, 0.3173, 0.7529], ["O", 0.3219, 0.1229, 0.6169], ["Y", 0.575, 0.7328, 0.7637], ["O", 0.0394, 0.1439, 0.6376], ["O", 0.2398, 0.532, 0.5487], ["O", 0.3568, 0.8448, 0.9896], ["Y", 0.2324, 0.2218, 0.9395], ["O", 0.8896, 0.879, 0.4477], ["Y", 0.9127, 0.0308, 0.8992], ["Y", 0.881, 0.0549, 0.7708], ["O", 0.5958, 0.846, 0.7022], ["Y", 0.2549, 0.5805, 0.7063], ["Y", 0.1241, 0.4694, 0.6], ["Ga", 0.6659, 0.0134, 0.8361], ["O", 0.9414, 0.0211, 0.8327], ["Y", 0.1075, 0.6881, 0.5275], ["Ga", 0.7684, 0.5469, 0.7023], ["O", 0.7351, 0.5805, 0.9618], ["O", 0.21, 0.2768, 0.7965], ["O", 0.1229, 0.6339, 0.4541], ["O", 0.7104, 0.6158, 0.8033], ["O", 0.3983, 0.842, 0.63], ["O", 0.5097, 0.1144, 0.6754], ["O", 0.4616, 0.2832, 0.5414], ["Ga", 0.2775, 0.6737, 0.8632], ["O", 0.193, 0.7544, 0.5811], ["O", 0.1253, 0.62, 0.9839], ["Y", 0.5773, 0.5357, 0.8496], ["O", 0.9711, 0.4625, 0.4788], ["O", 0.7299, 0.9085, 0.7977], ["O", 0.2614, 0.7919, 0.4847], ["Y", 0.2715, 0.8491, 0.7618], ["O", 0.1441, 0.1581, 0.5567], ["Y", 0.1094, 0.1216, 0.836], ["Ga", 0.9696, 0.763, 0.7336], ["O", 0.1655, 0.9441, 0.6449], ["Ga", 0.5048, 0.4734, 0.7548], ["O", 0.7442, 0.7302, 0.5658], ["Y", 0.7891, 0.8635, 0.6724], ["Y", 0.089, 0.5905, 0.8036], ["O", 0.2793, 0.0087, 0.7262], ["O", 0.7246, 0.3899, 0.8541], ["Ga", 0.2815, 0.3628, 0.8385], ["O", 0.9837, 0.8372, 0.5339], ["O", 0.6631, 0.7072, 0.8789], ["O", 0.199, 0.2298, 0.712], ["Ga", 0.7829, 0.2499, 0.7176], ["O", 0.0511, 0.1953, 0.9624], ["O", 0.4838, 0.5247, 0.5626], ["O", 0.9855, 0.6012, 0.8728], ["O", 0.9528, 0.2387, 0.8786], ["O", 0.1098, 0.015, 0.8924], ["O", 0.8868, 0.3817, 0.978], ["Y", 0.5337, 0.0377, 0.7365], ["O", 0.1903, 0.5946, 0.6445], ["O", 0.129, 0.4993, 0.746], ["O", 0.1255, 0.7496, 0.7161], ["O", 0.9878, 0.5713, 0.5594], ["O", 0.7876, 0.956, 0.9535], ["O", 0.0437, 0.0588, 0.4741], ["Ga", 0.1711, 0.1899, 0.611], ["O", 0.5598, 0.9231, 0.8638], ["O", 0.6528, 0.1877, 0.5913], ["O", 0.2273, 0.3333, 0.6279], ["O", 0.3818, 0.7319, 0.7226], ["Ga", 0.4223, 0.9684, 0.8323], ["O", 0.9914, 0.4255, 0.8147], ["O", 0.8313, 0.4152, 0.7276], ["O", 0.6246, 0.1267, 0.4583], ["Y", 0.3637, 0.6641, 0.5901], ["O", 0.2571, 0.0203, 0.9528], ["Y", 0.5811, 0.3714, 0.5856], ["O", 0.7955, 0.9806, 0.5273], ["O", 0.7428, 0.7366, 0.4847], ["Ga", 0.8093, 0.2476, 0.8517], ["O", 0.1749, 0.7571, 0.9028], ["Y", 0.8741, 0.2191, 0.6225], ["Y", 0.7535, 0.7568, 0.9369], ["Ga", 0.2265, 0.9163, 0.908], ["Ga", 0.3011, 0.9604, 0.6142], ["O", 0.843, 0.2412, 0.795], ["Ga", 0.5105, 0.7887, 0.8923], ["Y", 0.0926, 0.0627, 0.6967], ["O", 0.7437, 0.1091, 0.8711], ["O", 0.3674, 0.4059, 0.4424], ["Y", 0.0999, 0.7698, 0.6395], ["O", 0.6082, 0.5646, 0.7204], ["O", 0.8292, 0.6917, 0.7151], ["O", 0.8794, 0.1958, 0.5535], ["O", 0.932, 0.9186, 0.717], ["O", 0.4427, 0.9975, 0.4875], ["O", 0.5227, 0.5365, 0.4773], ["O", 0.7678, 0.2844, 0.4867], ["Ga", 0.2639, 0.1434, 0.7612], ["O", 0.9361, 0.193, 0.7155], ["O", 0.4594, 0.8834, 0.783], ["Y", 0.8365, 0.5971, 0.6012], ["O", 0.2631, 0.2602, 0.4876], ["Y", 0.3688, 0.2585, 0.6757], ["O", 0.7282, 0.2669, 0.6652], ["O", 0.3571, 0.8795, 0.878], ["O", 0.4997, 0.3737, 0.644], ["O", 0.215, 0.5101, 0.8528], ["O", 0.6152, 0.1205, 0.9785], ["O", 0.9106, 0.7505, 0.6369], ["Y", 0.8907, 0.3906, 0.5327], ["Y", 0.7047, 0.1377, 0.5297], ["O", 0.4089, 0.2617, 0.9616], ["O", 0.7068, 0.1156, 0.738], ["O", 0.3155, 0.9599, 0.5561], ["O", 0.4016, 0.4476, 0.7129], ["O", 0.5543, 0.783, 0.9485], ["O", 0.6085, 0.363, 0.7746], ["O", 0.7083, 0.5347, 0.6497], ["Y", 0.9953, 0.0392, 0.5358], ["Ga", 0.0151, 0.7273, 0.9054], ["Y", 0.3744, 0.4359, 0.5143], ["O", 0.9402, 0.3924, 0.6043], ["Y", 0.8166, 0.7609, 0.8311], ["O", 0.1894, 0.4163, 0.9478], ["O", 0.8905, 0.8289, 0.8889], ["O", 0.4627, 0.6344, 0.6494], ["Ga", 0.8229, 0.8224, 0.5286], ["O", 0.4766, 0.5872, 0.7931], ["O", 0.9606, 0.7276, 0.788], ["O", 0.767, 0.0292, 0.6434]]}, "definitions": "The barrier for holes is the channel's valence edge less the insulator's, and that for electrons is the insulator's conduction edge less the channel's. By our own rule, the glass's valence edge passes over one filled level for every 20 anions, which in oxides usually puts it 0.2 to 0.7 eV under the highest, and with nitrogen can put it further. Its conduction edge passes over up to as many empty levels that are spread over fewer than ten atoms.", "run_times": ["r²SCAN and HSE06 on the channel's crystal in our DFT code (8 atoms): 44 s on 16 vCPUs (Intel Xeon).", "melt, quench and vibrations of the glass with PET-MAD, 6 runs (105 atoms): 2,072 to 2,583 s each on 4 vCPUs (AMD EPYC).", "r²SCAN relaxation of the glass in our DFT code, 6 runs (105 atoms): 153 to 570 s each on 16 vCPUs (AMD EPYC, Intel Xeon).", "levels of the glass in our DFT code, once with HSE06 and twice with dielectric-dependent PBE0, 6 runs (105 atoms): 259 to 563 s each on 16 vCPUs (AMD EPYC, Intel Xeon).", "melt and quench of the insulator on the channel with PET-MAD, 10 runs (234 atoms): 1,064 to 2,291 s each on 16 vCPUs (AMD EPYC).", "r²SCAN relaxation of the stack in our DFT code, 10 runs (234 atoms): 254 to 407 s each on 16 vCPUs (AMD EPYC, Intel Xeon)."]}